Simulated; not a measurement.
{"formula": "Ba3SiS5", "space_group": "Pnma", "property": "surface energy and band edges", "of": {"face": "(0 1 1)", "termination": "S, with Ba at 0.18 Å beneath it as cut"}, "method": {"name": "r²SCAN+rVV10 on a slab, with HSE06 for the band edges that are marked so", "program": "dft", "known_error": "In our tests on ten faces, ionisation energies were on average 0.4 eV off in HSE06 and 0.8 in r²SCAN, and up to 1.1 and 1.7 too low (MgO), and seven faces' affinities 0.3 and 0.4 eV off on average, and up to 0.9 and 1.2; the surface energy is untested."}, "notes": ["Those differ slightly, which adds to the error of any difference between the runs, and can by itself fail a check.", "The slab is bare and stoichiometric. A learned potential (PET-OMat) chose its cut and starting positions, from which r²SCAN+rVV10 relaxed it, with its middle held. A reconstruction may have been missed.", "The remaining notes are on the crystal's structure and ground state.", "The gap in r²SCAN+rVV10 is typically 20 to 30% too narrow, by our tests."], "structure": {"cell": {"a": 11.941, "b": 9.478, "c": 8.545}, "sites": [["Ba", "4c", 0.0225, 0.25, 0.1128], ["Ba", "8d", 0.1815, 0.0193, 0.5763], ["Si", "4c", 0.4024, 0.25, 0.8062], ["S", "4c", 0.2266, 0.25, 0.8497], ["S", "4c", 0.2664, 0.25, 0.3178], ["S", "4c", 0.4946, 0.25, 0.0161], ["S", "8d", 0.0554, 0.5644, 0.1851]], "relaxed_in": "r²SCAN+rVV10", "starting_structure": "a measured one from the Crystallography Open Database", "slab": {"atoms": 108, "thickness_A": 19.0, "surface_cell": {"a": 11.94, "b": 12.76, "gamma": 90.0}}}, "values": {"surface_energy_J_per_m2": 0.56, "ionisation_energy_eV": 4.29, "electron_affinity_eV": 1.08, "ionisation_energy_hse06_eV": 4.66, "electron_affinity_hse06_eV": 0.84, "gap_at_face_eV": 3.21, "tensile_surface_stress_averaged_over_directions_N_per_m": 0.3, "outer_atoms_move_out_from_slab_middle_A": {"S": -0.2}}, "ground_state": {"method": "r²SCAN+rVV10", "program": "dft", "energy_above_hull_meV_per_atom": 0, "magnetic_order": "none"}, "notes_on_the_results": {"notes": ["The cut breaks 15.8 Ba–S (3.07 to 3.40 Å) bonds per nm², besides 2.6 Ba–S (3.75 Å) contacts, for the two new faces together."]}, "run_times": {"this_property": ["The learned potential PET-OMat, first guess at the structure, which DFT may not use (36 atoms): 8 s on 4 vCPUs (Intel Xeon).", "The learned potential PET-OMat, screening and relaxations of candidate slabs, 3 runs (at most 128 atoms): from 63 s (1 face) to 9.3 min (12 faces) on 16 vCPUs (AMD EPYC), summing to 12 min.", "r²SCAN+rVV10 relaxation in a fixed cell, 6 runs (4 k-points, cell with vacuum): from 20 s (36 atoms, 4 steps) to 98 s (108 atoms, 6 steps) on 16 vCPUs (AMD EPYC), summing to 6.4 min.", "r²SCAN+rVV10 single point, 12 runs: from 11 s (36 atoms, 3×3×3 k-mesh) to 80 s (108 atoms, 4 k-points, cell with vacuum) on 16 vCPUs, summing to 6.8 min.", "r²SCAN+rVV10 single point with band energies, 3 runs (cell with vacuum): from 83 s (72 atoms, 9 k-points, bands at 14 k-points) to 2.9 min (108 atoms, 4 k-points, bands at 12 k-points) on 16 vCPUs (AMD EPYC), summing to 6.9 min.", "r²SCAN+rVV10 single point with band energies (36 atoms, 8 k-points, bands at 1 k-point): 29 s on 4 vCPUs (AMD EPYC).", "HSE06 single point (36 atoms, 8 k-points): 20 s on 32 vCPUs (AMD EPYC).", "HSE06 single point, 2 runs (72 atoms, cell with vacuum): 22 min (4 k-points) and 36 min (2 k-points) on 32 vCPUs (AMD EPYC).", "HSE06 single point (36 atoms, 4 k-points, cell with vacuum): 8.5 min on 16 vCPUs (AMD EPYC).", "Together these used 42 vCPU-hours.", "These runs were for 3 cuts of its faces together."]}}